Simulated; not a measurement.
{"formula": "YZrAg", "space_group": "Cmcm", "property": "Bader charges", "method": {"name": "r²SCAN, with Bader's analysis of the density", "program": "our DFT code", "known_error": "In our tests on over 100 crystals, our DFT code's and VASP's mean charges of an element differed by 0.01 e in the median, and by about 0.3 e at most, in perchlorates, where our DFT code's match a calculation with all the electrons."}, "notes": ["A Bader charge is not an oxidation state: in a salt it's usually smaller, and in an alloy it also counts how the atoms share the space.", "Our own script averages the atoms' charges, and gives any maximum of the density on a bond between two like atoms of a non-metal or metalloid to those atoms.", "Electrons between the atoms, as in an electride, count as an atom's unless the density has a maximum there."], "structure": {"cell": {"a": 3.465, "b": 16.072, "c": 5.117}, "sites": [["Y", "4c", 0, 0.0871, 0.25], ["Zr", "4c", 0, 0.7705, 0.25], ["Ag", "4c", 0, 0.4188, 0.25]], "relaxed_in": "r²SCAN", "starting_structure": "a calculated one from the Alexandria database"}, "values": {"mean_charges_e": {"Y": 1.46, "Zr": 0.08, "Ag": -1.55}, "mean_basin_volumes_Å3": {"Y": 17.6, "Zr": 24.7, "Ag": 29.0}}, "ground_state": {"method": "r²SCAN", "program": "our DFT code", "energy_above_hull_meV_per_atom": 85, "magnetic_order": "none"}, "run_times": {"this_property": ["Our DFT code, r²SCAN single point with Bader charges (6 atoms, 630 k-points): 22 s on 4 vCPUs (AMD EPYC)."]}}